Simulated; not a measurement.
{"formula": "Ca5Sn2As6", "space_group": "Pbam", "property": "point defect", "of": {"defect": "Al on Sn's site"}, "method": {"name": "r²SCAN+rVV10 supercell at one k-point, searched from several starting structures in PBEsol, corrected for its size, and set against HSE06's band edges", "program": "VASP 6.6.1, with our DFT code for the band edges and the permittivity, and pydefect 0.10.1 for the correction", "known_error": "Twenty-four acceptors' levels were 0.26 eV from measured ones on average, and mostly too deep; formation energies were 0.5 eV off for Schottky and Frenkel pairs, nearly all in halides, and a like calculation of neutral oxygen vacancies was 0.8 eV off."}, "notes": ["Charges from +1 to −1 were calculated, in a supercell of 78 atoms whose images lie 11.8 Å apart. There, at one mean-value k-point, away from Γ, VASP relaxed nine defect structures with PBEsol, and then, with r²SCAN+rVV10, the best at each charge that the defect held. A relaxation stops, often at its first step in the second functional, once it is predicted to gain under 4 meV more in the first or 8 meV in the second, and that gain is counted. One that runs out of steps may have up to 50 meV left. The size correction (after Kumagai and Oba) uses a static permittivity of 18 to 21 by axis.", "Only the nearest neighbours are listed, so longer bonds may be left out."], "caution": "Some of these results are doubtful; see the notes after them.", "structure": {"cell": {"a": 11.806, "b": 13.577, "c": 4.124}, "sites": [["Ca", "2a", 0, 0, 0], ["Ca", "4g", 0.1234, 0.2396, 0], ["Ca", "4g", 0.128, 0.5656, 0], ["Sn", "4h", 0.2141, 0.8927, 0.5], ["As", "4g", 0.1259, 0.7982, 0], ["As", "4h", 0.0674, 0.3877, 0.5], ["As", "4h", 0.1693, 0.0808, 0.5]], "relaxed_in": "r²SCAN+rVV10", "starting_structure": "a calculated one from the Materials Project"}, "values": {"host_band_gap_eV": 0.8, "stable_charges": [0, -1], "transition_levels": [{"charges": "0/-1", "above_valence_band_eV": 0.01, "below_conduction_band_eV": 0.79, "kind": "shallow acceptor"}], "formation_energy_with_fermi_level_at_valence_band_top_eV": {"0": 0.3, "-1": 0.31}, "formation_energy_with_fermi_level_in_mid_gap_eV": -0.09, "growth_for_these_energies": {"favours_the_defect": "most", "chemical_potentials_from_elements_at_0_K_eV": {"Al": -1.15, "Sn": -0.22}, "in_equilibrium_with": ["solid Ca₅Al₂As₆ (structure by analogy)"]}}, "ground_state": {"method": "r²SCAN+rVV10", "program": "our DFT code", "energy_above_hull_meV_per_atom": 0, "magnetic_order": "none"}, "notes_on_the_results": {"notes": ["Aligned by the mean electrostatic potential, HSE06's valence-band top lies 0.14 eV below r²SCAN+rVV10's, and its conduction-band bottom 0.13 eV above r²SCAN+rVV10's, whose gap is 0.53 eV with the supercell's settings. These values leave out spin–orbit coupling, which hardly changes the ground state's gap. Unless it is said below, a deep level stays put while those edges move, so its depth changes by that edge's shift.", "The level (0/−1) is shallow: no deeper state of its hole was found by a search that began in PBEsol, and a hydrogen-like model with a calculated band mass of 0.36 free-electron masses binds it by roughly 0.013 eV.", "At a charge of −1, it has 4 As at 2.46 to 2.53 Å, where Sn had 4 As at 2.58 to 2.64 Å.", "With the Fermi level at the valence-band top, the formation energy is 0.77 eV at a charge of +1. By these runs that charge is never stable, and in a larger cell the defect may not keep it.", "With the Fermi level less than 0.49 eV below the conduction-band bottom its energy is below zero, so it would form until it had pushed the Fermi level back.", "The remaining notes are on the crystal's structure and ground state.", "At its size, the gap in r²SCAN+rVV10 is typically 20 to 40% too narrow, by our tests, and can be under half the real one."]}, "run_times": {"this_property": ["Our DFT code, r²SCAN single point (26 atoms, 20 k-points): 49 s on 4 vCPUs (AMD EPYC).", "Our DFT code, r²SCAN single point (26 atoms, 72 k-points): 22 s on 16 vCPUs (AMD EPYC).", "Our DFT code, r²SCAN single point with band energies, 2 runs (26 atoms, 40 k-points): 20 s (bands at 21 k-points) and 45 s (bands at 75 k-points) on 16 vCPUs (AMD EPYC).", "Our DFT code, HSE06 single point with band energies (26 atoms, 24 k-points, bands at 7 k-points): 7.2 min on 32 vCPUs (AMD EPYC).", "Our DFT code, r²SCAN single point with band energies (26 atoms, 32 k-points, bands at 4 k-points): 47 s on 4 vCPUs (AMD EPYC).", "Our DFT code, r²SCAN DFPT Γ-point phonons, permittivity and Born charges with their ground state (26 atoms, 72 k-points, further k-points of its own for the field's response): 9.7 min on 16 vCPUs (AMD EPYC).", "pydefect, finite-size charge corrections, 8 runs: 2 to 3 s each on 4 vCPUs (AMD EPYC), summing to 21 s.", "Its runs, timed or not, include those on the perfect crystal, and any on an element, but not those behind its hull of competing phases."]}}